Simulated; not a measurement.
{"formula": "CsH2I3", "space_group": "P-1", "property": "electric field gradients and quadrupole couplings", "method": {"name": "r²SCAN+rVV10", "program": "dft", "known_error": "In our tests on 74 crystals, 83 quadrupole couplings of various elements lay typically 10% from the measured ones, and within 25% four times in five, though small ones can be far off."}, "notes": ["The gradients are for atoms at rest. Vzz is the tensor's principal value of largest size. A coupling is the size of eQVzz/h, for the isotope's tabulated quadrupole moment Q (Stone, IAEA, INDC(NDS)-0833, 2021). A site's number counts its element's sites in the structure's order.", "Spin–orbit coupling is left out, which can move the gradients at and beside I. In our tests it moved some heavy elements' by next to nothing, and Bi's in Bi₂Se₃ by over half.", "Our tests had no ²H.", "The remaining notes are on the crystal's structure and ground state.", "The gap of a halide in r²SCAN+rVV10 is typically 25 to 35% too narrow, by our tests.", "With spin–orbit coupling a gap in r²SCAN+rVV10 is usually too narrow, so it needn't be nearer the real one than the gap without."], "caution": "The crystal's structure or ground state is in some doubt; see the notes after the results.", "structure": {"cell": {"a": 5.986, "b": 8.527, "c": 9.776, "alpha": 98.35, "beta": 122.16, "gamma": 90.59}, "sites": [["Cs", "2i", 0.0601, 0.1823, 0.3203], ["H", "2i", 0.4257, 0.2793, 0.9937], ["H", "2i", 0.2909, 0.7771, 0.2735], ["I", "2i", 0.186, 0.6742, 0.386], ["I", "2i", 0.376, 0.3957, 0.1236], ["I", "2i", 0.5765, 0.0968, 0.8308]], "relaxed_in": "r²SCAN+rVV10", "starting_structure": "a calculated one from the Alexandria database"}, "values": {"sites": {"Cs": {"Vzz_1e21_V_per_m2": -3.8, "asymmetry": 0.78, "isotope": "133Cs", "quadrupole_coupling_size_MHz": 0.315, "highest_NQR_line_MHz": 0.063}, "H1": {"Vzz_1e21_V_per_m2": 1.21, "asymmetry": 0.01, "isotope": "2H", "quadrupole_coupling_size_MHz": 0.084, "highest_NQR_line_MHz": 0.063}, "H2": {"Vzz_1e21_V_per_m2": 0.47, "asymmetry": 0.04, "isotope": "2H", "quadrupole_coupling_size_MHz": 0.033, "highest_NQR_line_MHz": 0.025}, "I1": {"Vzz_1e21_V_per_m2": 53.6, "asymmetry": 0.2, "Vzz_axis": "towards a neighbouring H", "isotope": "127I", "quadrupole_coupling_size_MHz": 892, "highest_NQR_line_MHz": 266}, "I2": {"Vzz_1e21_V_per_m2": 90.4, "asymmetry": 0.05, "Vzz_axis": "towards a neighbouring H", "isotope": "127I", "quadrupole_coupling_size_MHz": 1503, "highest_NQR_line_MHz": 451}, "I3": {"Vzz_1e21_V_per_m2": 34.1, "asymmetry": 0.18, "Vzz_axis": "towards a neighbouring H", "isotope": "127I", "quadrupole_coupling_size_MHz": 568, "highest_NQR_line_MHz": 169}}}, "ground_state": {"method": "r²SCAN+rVV10", "program": "dft", "energy_above_hull_meV_per_atom": 47, "magnetic_order": "none"}, "notes_on_the_results": {"notes": ["By Löwdin's projections, I1's p orbital along the axis of Vzz holds 1.45 electrons, and the two across it 1.89 each on average; I2's p orbital along the axis of Vzz holds 1.23 electrons, and the two across it 1.93 each on average; I3's p orbital along the axis of Vzz holds 1.58 electrons, and the two across it 1.86 each on average. These counts move charge from anions to cations, so they compare only between sites with like neighbours, and to about 0.03 electron. In our tests such counts followed large changes of a gradient, but not always those of about 10%.", "The remaining notes are on the crystal's structure and ground state.", "The crystal's relaxation moved far from the starting structure.", "The crystal's strongest bonds, judged by their lengths, formed layers before its relaxation, and now form a three-dimensional network."]}, "run_times": {"this_property": ["r²SCAN+rVV10 single point with electric field gradients (12 atoms, 105 k-points): 18 s on 16 vCPUs (Intel Xeon).", "r²SCAN+rVV10 single point (12 atoms, 105 k-points): 9 s on 16 vCPUs (AMD EPYC).", "Together these used 7.2 vCPU-minutes."]}}